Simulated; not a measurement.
{"formula": "La2ScRh4Sn3", "space_group": "P-4m2", "property": "Bader charges", "method": {"name": "r²SCAN, with Bader's analysis of the density", "program": "our DFT code", "known_error": "In our tests on over 100 crystals, our DFT code's and VASP's mean charges of an element differed by 0.01 e in the median, and by about 0.3 e at most, in perchlorates, where our DFT code's match a calculation with all the electrons."}, "notes": ["Sites are numbered by element in the order of the structure's list, and are given only where an element's atoms differ by 0.05 e or more.", "A Bader charge is not an oxidation state: in a salt it's usually smaller, and in an alloy it also counts how the atoms share the space.", "Our own script averages the atoms' charges, and gives any maximum of the density on a bond between two like atoms of a non-metal or metalloid to those atoms.", "Electrons between the atoms, as in an electride, count as an atom's unless the density has a maximum there.", "The values leave out spin–orbit coupling."], "structure": {"cell": {"a": 4.396, "c": 11.256}, "sites": [["La", "2g", 0, 0.5, 0.2583], ["Sc", "1a", 0, 0, 0], ["Rh", "1c", 0.5, 0.5, 0.5], ["Rh", "1d", 0, 0, 0.5], ["Rh", "2g", 0, 0.5, 0.8607], ["Sn", "1b", 0.5, 0.5, 0], ["Sn", "2g", 0, 0.5, 0.6265]], "relaxed_in": "r²SCAN", "starting_structure": "a calculated one from the Alexandria database"}, "values": {"mean_charges_e": {"La": 1.56, "Sc": 1.47, "Rh": -1.16, "Sn": 0.02}, "charges_of_unlike_sites_e": {"Rh1": -0.79, "Rh2": -0.81, "Rh3": -1.51, "Sn1": -0.2, "Sn2": 0.12}, "mean_basin_volumes_Å3": {"La": 22.8, "Sc": 11.9, "Rh": 23.6, "Sn": 21.8}}, "ground_state": {"method": "r²SCAN", "program": "our DFT code", "energy_above_hull_meV_per_atom": 78, "magnetic_order": "none"}, "run_times": {"this_property": ["Our DFT code, r²SCAN single point with Bader charges (10 atoms, 384 k-points): 59 s on 4 vCPUs (Intel Xeon)."]}}